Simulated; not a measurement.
{"formula": "Rb7NaSi8", "space_group": "Pa-3", "property": "electric field gradients and quadrupole couplings", "method": {"name": "r²SCAN", "program": "dft", "known_error": "In our tests on 74 crystals, 83 quadrupole couplings of various elements lay typically 10% from the measured ones, and within 25% four times in five, though small ones can be far off."}, "notes": ["The gradients are for atoms at rest. Vzz is the tensor's principal value of largest size. A coupling is the size of eQVzz/h, for the isotope's tabulated quadrupole moment Q (Stone, IAEA, INDC(NDS)-0833, 2021). A site's number counts its element's sites in the structure's order.", "The remaining notes are on the crystal's structure and ground state.", "The gap in r²SCAN is typically 20 to 30% too narrow, by our tests."], "structure": {"cell": {"a": 13.074}, "sites": [["Rb", "4a", 0, 0, 0], ["Rb", "24d", 0.042, 0.2254, 0.3132], ["Na", "4b", 0.5, 0.5, 0.5], ["Si", "8c", 0.3017, 0.3017, 0.3017], ["Si", "24d", 0.0616, 0.7013, 0.9231]], "relaxed_in": "r²SCAN", "starting_structure": "a calculated one from the Materials Project"}, "values": {"sites": {"Rb1": {"Vzz_1e21_V_per_m2": -1.06, "asymmetry": 0.0, "isotope": "87Rb", "quadrupole_coupling_size_MHz": 3.42, "highest_NQR_line_MHz": 1.71}, "Rb2": {"Vzz_1e21_V_per_m2": 2.58, "asymmetry": 0.79, "isotope": "87Rb", "quadrupole_coupling_size_MHz": 8.33, "highest_NQR_line_MHz": 4.58}, "Na": {"Vzz_1e21_V_per_m2": -2.28, "asymmetry": 0.0, "Vzz_axis": "along ⟨111⟩", "isotope": "23Na", "quadrupole_coupling_size_MHz": 5.73, "highest_NQR_line_MHz": 2.86}, "Si1": {"Vzz_1e21_V_per_m2": -1.19, "asymmetry": 0.0}, "Si2": {"Vzz_1e21_V_per_m2": -1.22, "asymmetry": 0.48}}}, "ground_state": {"method": "r²SCAN", "program": "dft", "energy_above_hull_meV_per_atom": 0, "magnetic_order": "none"}, "notes_on_the_results": {"notes": ["Among the atoms of Na, Vzz lies along 4 different directions."]}, "run_times": {"this_property": ["r²SCAN single point with electric field gradients (64 atoms, 3×3×3 k-mesh): 26 s on 16 vCPUs (Intel Xeon)."]}}